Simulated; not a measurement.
{"formula": "EuOs4Sb12", "space_group": "Im-3", "property": "a calculation that gave no result", "of": "relaxed structure and ground state", "method": {"name": "vdW-DF2", "program": "VASP 6.6.1", "in_general": "The crystal is relaxed with density functional theory in VASP, a plane-wave PAW code, using vdW-DF2, a nonlocal van der Waals functional, with spin. DFT starts from a learned potential's guess (PET-MAD or PET-OMat) where that lies near the starting structure, and from the starting structure too where the guess goes far. A few collinear magnetic orders are tried wherever a moment survives, and the relaxation keeps the starting symmetry unless such an order lowers it. All this is at 0 K, for perfectly ordered crystals, without zero-point energy, spin–orbit coupling or a Hubbard U. VASP gives the energies, forces and stresses, and our own optimiser moves the atoms and the cell, with the stress corrected for the finite cutoff."}, "notes": ["Its times may leave out other runs that it had begun."], "structure": {"relaxed_in": null, "starting_structure": "a calculated one from the Materials Project", "before_relaxation": {"space_group": "Im-3", "cell": {"a": 9.659}, "sites": [["Eu", "2a", 0, 0, 0], ["Os", "8c", 0.25, 0.25, 0.25], ["Sb", "24g", 0, 0.1569, 0.3396]]}}, "notes_on_the_results": {"notes": ["The electrons did not reach self-consistency."]}, "run_times": {"this_calculation": ["VASP, vdW-DF2 single point, 7 runs (spin-polarised): from 2.8 min (17 atoms, 3×3×3 k-mesh, light settings) to 3.2 h (34 atoms, 32 k-points, light settings) on 32 vCPUs, summing to 5.8 h.", "The learned potential PET-OMat, finite-difference Hessian to precondition DFT's relaxation, 3 runs: from 8 s (17 atoms) to 19 s (34 atoms) on 4 vCPUs, summing to 44 s.", "VASP, vdW-DF2 relaxation, 3 runs (spin-polarised): from 14 min (17 atoms, 4×4×4 k-mesh, 4 steps) to 1.9 h (17 atoms, 108 k-points, 3 steps) on 32 vCPUs, summing to 3.2 h.", "VASP, vdW-DF2 relaxation, with its SCF unconverged (17 atoms, 108 k-points, spin-polarised): 2.2 h on 32 vCPUs (AMD EPYC).", "VASP, check of an input that wasn't run, unfinished, 2 runs: 1 to 2 s each on 32 vCPUs.", "VASP, vdW-DF2 single point with band energies, with its SCF unconverged, 2 runs (17 atoms, 108 k-points, spin-polarised): 97 min to 1.8 h each on 32 vCPUs (AMD EPYC).", "Together these used 469 vCPU-hours."]}}